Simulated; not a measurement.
{"formula": "Cu6GaSi", "space_group": "P-6m2", "property": "optical response and colour of a metal", "method": {"name": "r²SCAN", "program": "dft", "known_error": "In our tests on 21 metals, its reflectance near 633 nm missed the measured one by 4 percentage points in the median, but by 19 to 28 in copper, TiN and AuAl₂, and in an earlier test by 38 in VN."}, "notes": ["The spectrum is that of independent particles, without local fields or spin–orbit coupling. The free electrons' damping isn't calculated, but taken as 0.1 eV. The transitions between bands are smeared by 0.1 eV, and their lifetimes, which would smooth peaks and dips, are left out.", "A reflectance is a flat surface's at normal incidence, and the colour is that of its mirror reflection in daylight. They and ε are means over polarisations. The film is free-standing and has that mean ε, and the sunlight is AM1.5G. The sphere is far smaller than the wavelength, and a value for a range is a mean over photon energy. The dip is the lowest clear local minimum from 390 to 750 nm, and its place is only rough.", "r²SCAN puts the filled d bands of Cu too high, so any transitions from them begin too low, in a true metal by some tenths of an eV.", "The lowest plasmon is taken as the first energy at which ε₁ rises through zero with an ε₂ under 2, or under 5 if that zero is sharp. The strongest peak of energy loss can lie far higher. Over 8 eV ε₁ often grazes zero, so the plasmon can be many eV wide, and another zero could have counted. Its energy hasn't been tested against measurement."], "values": {"unscreened_plasma_energy_of_free_electrons_eV": 7.38, "least_unscreened_plasma_energy_over_polarisations_eV": 7.02, "polarisation_of_plasmon_and_onset": "along c", "lowest_plasmon_eV": 16.07, "interband_onset_eV": null, "reflectance_percent": {"450 nm": 50, "550 nm": 42, "633 nm": 70, "650 nm": 76}, "permittivity_at_633_nm": {"ε1": -6.8, "ε2": 4.8}, "dip_in_reflectance": {"wavelength_nm": 580, "reflectance_percent": 38}, "interband_ε2": {"0.5 eV": 114, "0.75 eV": 43, "1 eV": 16, "1.25 eV": 8.8, "1.5 eV": 6.3, "2 eV": 4.3, "3 eV": 11, "5 eV": 8.1}, "plasmonic_quality_−ε1/ε2_at_633_nm": 1.4, "colour_CIELAB": {"L*": 74, "a*": 9, "b*": -6, "C*": 10}, "sunlight_absorbed_by_an_opaque_piece_percent": 26, "daylight_through_a_10_nm_film_percent": 40, "width_of_hyperbolic_range_eV": 0.0, "absorption_of_a_small_sphere_in_water_um2_per_um3": {"400 to 700 nm": 23, "700 to 1350 nm": 2.1}, "mean_interband_ε2_from_800_to_2500_nm": 30}, "structure": {"cell": {"a": 5.156, "c": 4.13}, "sites": [["Cu", "3j", 0.4984, 0.5016, 0], ["Cu", "3k", 0.8318, 0.1682, 0.5], ["Ga", "1a", 0, 0, 0], ["Si", "1d", "1/3", "2/3", 0.5]], "relaxed_in": "r²SCAN", "starting_structure": "a calculated one from the Alexandria database"}, "ground_state": {"method": "r²SCAN", "program": "dft", "energy_above_hull_meV_per_atom": 18, "magnetic_order": "none"}, "notes_on_the_results": {"notes": ["The DFT code found the electrons' ground state again for the spectrum, with its own PAW datasets, at the structure that an earlier build had relaxed. The spectrum's ε₁ includes, at each photon energy, the part from the empty bands above those that are summed, and from the atoms' cores where their datasets allow that.", "The free electrons' plasma energy is 7.38 eV (7.0 across c and 8.1 along c). The plasmon is given for light polarised along c, where the crystal conducts best. With the transitions between bands, the lowest plasmon lies at 16.07 eV, where that polarisation's ε₁ rises through zero and ε₂, with the free electrons' part, is 1.0.", "Up to 8 eV, the mean ε₂ of the transitions between bands has a local peak of 16 at 2.4 eV. For light polarised along c, the ε₂ of the transitions between bands is already over 1 at 0.3 eV, the lowest energy that is looked at, so no onset is given. A clear window, in which it stays under 1 just above the plasmon, is looked for only where the plasmon lies under 5 eV.", "At 633 nm, depending on the polarisation, it reflects 72% across c and 65% along c, a contrast of 6 points by the unrounded values.", "Between 0.5 and 5 eV, a small sphere of it in water absorbs with its most prominent peak at 2.02 eV, where its cross-section for each volume is 45 μm² per μm³ and ε is −3.7 + 4.0i for the polarisation that absorbs most. By 5 eV that cross-section has risen further, to 60. The sphere's plasmon needs ε₁ near −3.5 and a small ε₂.", "From 2.12 eV to 2.42 eV, ε₁ is negative for one polarisation and positive for another. But to count as hyperbolic it has to be larger in size than ε₂ in both, and no such range is 0.05 eV wide. Within that stretch it comes nearest at 2.16 eV, where ε is 1.5 + 7.3i across c and −2.1 + 10i along c."]}, "run_times": {"this_property": ["r²SCAN single point with independent-particle optics (8 atoms, 891 k-points, 33 empty bands, k·p interpolation between the k-points): 18 s on 16 vCPUs (Intel Xeon)."]}}